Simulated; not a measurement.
{"formula": "K3In2As3", "space_group": "Cmce", "property": "Bader charges", "method": {"name": "r²SCAN+rVV10, with Bader's analysis of the density", "program": "our DFT code", "known_error": "In our tests on over 100 crystals, our DFT code's and VASP's mean charges of an element differed by 0.01 e in the median, and by about 0.3 e at most, in perchlorates, where our DFT code's match a calculation with all the electrons."}, "notes": ["Sites are numbered by element in the order of the structure's list, and are given only where an element's atoms differ by 0.05 e or more.", "A Bader charge is not an oxidation state: in a salt it's usually smaller, and in an alloy it also counts how the atoms share the space.", "Our own script averages the atoms' charges, and gives any maximum of the density on a bond between two like atoms of a non-metal or metalloid to those atoms.", "The remaining notes are on the crystal's structure and ground state.", "The gap in r²SCAN+rVV10 is typically 20 to 30% too narrow, by our tests."], "caution": "The crystal's structure or ground state is in some doubt; see the notes after the results.", "structure": {"cell": {"a": 19.758, "b": 6.766, "c": 14.759}, "sites": [["K", "8f", 0, 0.1541, 0.1393], ["K", "16g", 0.1573, 0.2278, 0.8246], ["In", "8d", 0.239, 0, 0], ["In", "8d", 0.4166, 0, 0], ["As", "8f", 0, 0.1655, 0.3814], ["As", "16g", 0.1741, 0.2259, 0.5988]], "relaxed_in": "r²SCAN+rVV10", "starting_structure": "a measured one from the Crystallography Open Database"}, "values": {"mean_charges_e": {"K": 0.77, "In": 0.66, "As": -1.21}, "charges_of_unlike_sites_e": {"As1": -1.29, "As2": -1.18}, "mean_basin_volumes_Å3": {"K": 23.6, "In": 22.5, "As": 43.6}}, "ground_state": {"method": "r²SCAN+rVV10", "program": "our DFT code", "energy_above_hull_meV_per_atom": 0, "magnetic_order": "none"}, "notes_on_the_results": {"notes": ["The remaining notes are on the crystal's structure and ground state.", "Learned potentials relaxed some other structures of this formula and put them higher, and DFT didn't calculate them, so one may still be lower."]}, "run_times": {"this_property": ["Our DFT code, r²SCAN+rVV10 single point with Bader charges (32 atoms, 48 k-points): 40 s on 16 vCPUs (AMD EPYC)."]}}